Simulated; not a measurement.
{"series": "exchange with a surface group, as the crystal changes (reaction: AsH₂C(CH₃)₃(g) + Cl* → AsHC(CH₃)₃* + HCl(g); face: (110); cover of the other sites: none; other atom's group: H)", "what_changes": "the crystal", "about": "These values are gathered from the members' own records, and the series may have further members that aren't given here. A pair of members is compared in the methods that have both. The methods disagree on it if two put it in opposite orders, each by more than any stated margin, and it's otherwise too close to tell if one is within that margin. Signs are counted likewise. A percentage is null where the mean size is within the margin. Agreement between methods doesn't show that they're right.", "quantities": [{"quantity": "the largest rise on the whole way from the reactants to the products, any desorption included, in eV", "methods_and_checks": ["Plane-wave PAW DFT on slabs in the DFT code, with no zero-point terms. A learned potential proposed the structures, r²SCAN+rVV10 converged them, and any other method is a single point on those. This sort of step hasn't been checked against measurements. Where 17 of our saddles' energies from the gas were set against experiments, mostly for small molecules on silicon and metals, r²SCAN+rVV10 was off by 0.38 eV on average (70% of their mean size), and too low in 16. On the same structures the error was 0.30 eV (55%) in rev-vdW-DF2, 0.28 eV (51%) in RPBE. RPBE has no dispersion term, so can put a state that dispersion binds, as it does a large adsorbed molecule, far too high. The methods' agreement is therefore also counted without it."], "members": [{"member": "AlAs, at a surface Al atom", "note": "No saddle was found.", "r²SCAN+rVV10": 2.43, "HSE06-D3(BJ)": 2.49, "rev-vdW-DF2": 2.17, "RPBE": 1.74, "ωB97M-V": 2.44}, {"member": "GaAs, at a surface Ga atom", "note": "No saddle was found. Its own record lists a doubt. It counts from the gas bound at another site.", "r²SCAN+rVV10": 2.03, "HSE06-D3(BJ)": 2.11, "rev-vdW-DF2": 1.72, "RPBE": 1.28, "ωB97M-V": 2.1}, {"member": "GaSb, at a surface Ga atom", "r²SCAN+rVV10": 1.67, "HSE06-D3(BJ)": 1.72, "rev-vdW-DF2": 1.38, "RPBE": 1.08, "ωB97M-V": 1.7}, {"member": "InAs, at a surface In atom", "note": "No saddle was found. Its own record lists a doubt. In its lowest product the fragment is on a neighbouring In atom, and the group's own site is bare, so the reaction energy includes any difference between those sites.", "r²SCAN+rVV10": 1.68, "HSE06-D3(BJ)": 1.73, "rev-vdW-DF2": 1.43, "RPBE": 1.05, "ωB97M-V": 1.72}, {"member": "InP, at a surface In atom", "note": "No saddle was found.", "r²SCAN+rVV10": 1.71, "HSE06-D3(BJ)": 1.77, "rev-vdW-DF2": 1.47, "RPBE": 1.06, "ωB97M-V": 1.75}], "agreement": {"margin": 0.03, "all methods but RPBE": {"on_each_member's_sign": {"agree": 5, "disagree": 0}, "on_each_pair's_order": {"agree": 8, "disagree": 0, "too_close_to_tell": 2}}, "all methods": {"on_each_member's_sign": {"agree": 5, "disagree": 0}, "on_each_pair's_order": {"agree": 7, "disagree": 0, "too_close_to_tell": 3}}, "HSE06-D3(BJ) against r²SCAN+rVV10": {"on_each_member's_sign": {"agree": 5, "disagree": 0}, "on_each_pair's_order": {"agree": 8, "disagree": 0, "too_close_to_tell": 2}, "mean_difference": 0.06, "mean_absolute_difference_as_percent_of_the_mean_size": 3.2, "mean_absolute_difference_in_changes_between_members_as_percent_of_their_mean_size": 3.7}, "rev-vdW-DF2 against r²SCAN+rVV10": {"on_each_member's_sign": {"agree": 5, "disagree": 0}, "on_each_pair's_order": {"agree": 8, "disagree": 0, "too_close_to_tell": 2}, "mean_difference": -0.27, "mean_absolute_difference_as_percent_of_the_mean_size": 14.2, "mean_absolute_difference_in_changes_between_members_as_percent_of_their_mean_size": 9.6}, "ωB97M-V against r²SCAN+rVV10": {"on_each_member's_sign": {"agree": 5, "disagree": 0}, "on_each_pair's_order": {"agree": 8, "disagree": 0, "too_close_to_tell": 2}, "mean_difference": 0.038, "mean_absolute_difference_as_percent_of_the_mean_size": 2.0, "mean_absolute_difference_in_changes_between_members_as_percent_of_their_mean_size": 7.0}, "RPBE against r²SCAN+rVV10": {"on_each_member's_sign": {"agree": 5, "disagree": 0}, "on_each_pair's_order": {"agree": 7, "disagree": 0, "too_close_to_tell": 3}, "mean_difference": -0.662, "mean_absolute_difference_as_percent_of_the_mean_size": 34.8, "mean_absolute_difference_in_changes_between_members_as_percent_of_their_mean_size": 20.3}}}, {"quantity": "the adsorption energy, in eV", "methods_and_checks": ["Plane-wave PAW DFT on slabs in the DFT code, with no zero-point terms. A learned potential proposed the structures, r²SCAN+rVV10 converged them, and any other method is a single point on those. This sort of step hasn't been checked against measurements. Where 17 of our saddles' energies from the gas were set against experiments, mostly for small molecules on silicon and metals, r²SCAN+rVV10 was off by 0.38 eV on average (70% of their mean size), and too low in 16. On the same structures the error was 0.30 eV (55%) in rev-vdW-DF2, 0.28 eV (51%) in RPBE. RPBE has no dispersion term, so can put a state that dispersion binds, as it does a large adsorbed molecule, far too high. The methods' agreement is therefore also counted without it."], "members": [{"member": "AlAs, at a surface Al atom", "r²SCAN+rVV10": -1.39, "HSE06-D3(BJ)": -1.67, "rev-vdW-DF2": -1.2, "RPBE": -0.42, "ωB97M-V": -1.44}, {"member": "GaAs, at a surface Ga atom", "note": "Its own record lists a doubt.", "r²SCAN+rVV10": -1.24, "HSE06-D3(BJ)": -1.51, "rev-vdW-DF2": -1.0, "RPBE": -0.18, "ωB97M-V": -1.29}, {"member": "GaSb, at a surface Ga atom", "r²SCAN+rVV10": -1.2, "HSE06-D3(BJ)": -1.48, "rev-vdW-DF2": -0.96, "RPBE": -0.21, "ωB97M-V": -1.27}, {"member": "InAs, at a surface In atom", "note": "Its own record lists a doubt. In its lowest product the fragment is on a neighbouring In atom, and the group's own site is bare, so the reaction energy includes any difference between those sites.", "r²SCAN+rVV10": -1.17, "HSE06-D3(BJ)": -1.41, "rev-vdW-DF2": -0.96, "RPBE": -0.24, "ωB97M-V": -1.23}, {"member": "InP, at a surface In atom", "r²SCAN+rVV10": -1.23, "HSE06-D3(BJ)": -1.47, "rev-vdW-DF2": -1.05, "RPBE": -0.29, "ωB97M-V": -1.3}], "agreement": {"margin": 0.03, "all methods but RPBE": {"on_each_member's_sign": {"agree": 5, "disagree": 0}, "on_each_pair's_order": {"agree": 6, "disagree": 1, "too_close_to_tell": 3}}, "all methods": {"on_each_member's_sign": {"agree": 5, "disagree": 0}, "on_each_pair's_order": {"agree": 5, "disagree": 2, "too_close_to_tell": 3}}, "HSE06-D3(BJ) against r²SCAN+rVV10": {"on_each_member's_sign": {"agree": 5, "disagree": 0}, "on_each_pair's_order": {"agree": 6, "disagree": 0, "too_close_to_tell": 4}, "mean_difference": -0.262, "mean_absolute_difference_as_percent_of_the_mean_size": 21.0, "mean_absolute_difference_in_changes_between_members_as_percent_of_their_mean_size": 25.0}, "rev-vdW-DF2 against r²SCAN+rVV10": {"on_each_member's_sign": {"agree": 5, "disagree": 0}, "on_each_pair's_order": {"agree": 7, "disagree": 0, "too_close_to_tell": 3}, "mean_difference": 0.212, "mean_absolute_difference_as_percent_of_the_mean_size": 17.0, "mean_absolute_difference_in_changes_between_members_as_percent_of_their_mean_size": 35.4}, "ωB97M-V against r²SCAN+rVV10": {"on_each_member's_sign": {"agree": 5, "disagree": 0}, "on_each_pair's_order": {"agree": 6, "disagree": 0, "too_close_to_tell": 4}, "mean_difference": -0.06, "mean_absolute_difference_as_percent_of_the_mean_size": 4.8, "mean_absolute_difference_in_changes_between_members_as_percent_of_their_mean_size": 12.5}, "RPBE against r²SCAN+rVV10": {"on_each_member's_sign": {"agree": 5, "disagree": 0}, "on_each_pair's_order": {"agree": 5, "disagree": 1, "too_close_to_tell": 4}, "mean_difference": 0.978, "mean_absolute_difference_as_percent_of_the_mean_size": 78.5, "mean_absolute_difference_in_changes_between_members_as_percent_of_their_mean_size": 64.6}}}, {"quantity": "the reaction energy, in eV", "methods_and_checks": ["Plane-wave PAW DFT on slabs in the DFT code, with no zero-point terms. A learned potential proposed the structures, r²SCAN+rVV10 converged them, and any other method is a single point on those. This sort of step hasn't been checked against measurements. Where 17 of our saddles' energies from the gas were set against experiments, mostly for small molecules on silicon and metals, r²SCAN+rVV10 was off by 0.38 eV on average (70% of their mean size), and too low in 16. On the same structures the error was 0.30 eV (55%) in rev-vdW-DF2, 0.28 eV (51%) in RPBE. RPBE has no dispersion term, so can put a state that dispersion binds, as it does a large adsorbed molecule, far too high. The methods' agreement is therefore also counted without it."], "members": [{"member": "AlAs, at a surface Al atom", "note": "In ωB97M-V another of its products lies lower.", "r²SCAN+rVV10": 0.97, "HSE06-D3(BJ)": 0.71, "rev-vdW-DF2": 0.93, "RPBE": 1.33, "ωB97M-V": 1.04}, {"member": "GaAs, at a surface Ga atom", "note": "Its own record lists a doubt.", "r²SCAN+rVV10": 0.48, "HSE06-D3(BJ)": 0.27, "rev-vdW-DF2": 0.42, "RPBE": 0.79, "ωB97M-V": 0.45}, {"member": "GaSb, at a surface Ga atom", "r²SCAN+rVV10": 0.46, "HSE06-D3(BJ)": 0.24, "rev-vdW-DF2": 0.42, "RPBE": 0.8, "ωB97M-V": 0.43}, {"member": "InAs, at a surface In atom", "note": "Its own record lists a doubt. In its lowest product the fragment is on a neighbouring In atom, and the group's own site is bare, so the reaction energy includes any difference between those sites.", "r²SCAN+rVV10": 0.42, "HSE06-D3(BJ)": 0.22, "rev-vdW-DF2": 0.36, "RPBE": 0.71, "ωB97M-V": 0.39}, {"member": "InP, at a surface In atom", "r²SCAN+rVV10": 0.48, "HSE06-D3(BJ)": 0.3, "rev-vdW-DF2": 0.42, "RPBE": 0.78, "ωB97M-V": 0.46}], "agreement": {"margin": 0.03, "all methods but RPBE": {"on_each_member's_sign": {"agree": 5, "disagree": 0}, "on_each_pair's_order": {"agree": 6, "disagree": 0, "too_close_to_tell": 4}}, "all methods": {"on_each_member's_sign": {"agree": 5, "disagree": 0}, "on_each_pair's_order": {"agree": 6, "disagree": 0, "too_close_to_tell": 4}}, "HSE06-D3(BJ) against r²SCAN+rVV10": {"on_each_member's_sign": {"agree": 5, "disagree": 0}, "on_each_pair's_order": {"agree": 6, "disagree": 0, "too_close_to_tell": 4}, "mean_difference": -0.214, "mean_absolute_difference_as_percent_of_the_mean_size": 38.1, "mean_absolute_difference_in_changes_between_members_as_percent_of_their_mean_size": 16.1}, "rev-vdW-DF2 against r²SCAN+rVV10": {"on_each_member's_sign": {"agree": 5, "disagree": 0}, "on_each_pair's_order": {"agree": 7, "disagree": 0, "too_close_to_tell": 3}, "mean_difference": -0.052, "mean_absolute_difference_as_percent_of_the_mean_size": 9.3, "mean_absolute_difference_in_changes_between_members_as_percent_of_their_mean_size": 5.4}, "ωB97M-V against r²SCAN+rVV10": {"on_each_member's_sign": {"agree": 5, "disagree": 0}, "on_each_pair's_order": {"agree": 7, "disagree": 0, "too_close_to_tell": 3}, "mean_difference": -0.008, "mean_absolute_difference_as_percent_of_the_mean_size": 6.4, "mean_absolute_difference_in_changes_between_members_as_percent_of_their_mean_size": 18.8}, "RPBE against r²SCAN+rVV10": {"on_each_member's_sign": {"agree": 5, "disagree": 0}, "on_each_pair's_order": {"agree": 7, "disagree": 0, "too_close_to_tell": 3}, "mean_difference": 0.32, "mean_absolute_difference_as_percent_of_the_mean_size": 56.9, "mean_absolute_difference_in_changes_between_members_as_percent_of_their_mean_size": 16.1}}}]}